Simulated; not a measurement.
{"formula": "KTiF4", "space_group": "Pnma", "property": "altermagnetism and spin splitting", "method": {"name": "r²SCAN+U (U = 1.4 eV on Ti)", "program": "dft", "known_error": "Its classing of a given order agreed with a second analysis for all 137 antiferromagnets in our tests, so it is as sure as the calculated order and structure."}, "notes": ["The remaining notes are on the crystal's structure and ground state.", "In our tests on five chlorides and bromides, the gap in r²SCAN with a U was up to 1.5 eV too narrow. We have tested no fluoride, whose gap may be several eV too narrow.", "r²SCAN+U can choose the wrong magnetic order, or give one to a crystal that really has none.", "A U can give moments to a compound with one d electron that really has none, as it does the metal SrVO₃, and VO₂, whose ions really pair."], "caution": "Some of these results are doubtful; see the notes after them.", "structure": {"cell": {"a": 12.112, "b": 7.733, "c": 7.941}, "sites": [["K", "4c", 0.0102, 0.25, 0.1227], ["K", "4c", 0.0317, 0.25, 0.625], ["Ti", "8d", 0.2463, 0.5012, 0.3733], ["F", "4c", 0.2854, 0.25, 0.3259], ["F", "4c", 0.2965, 0.25, 0.9203], ["F", "8d", 0.0929, 0.0491, 0.3602], ["F", "8d", 0.1008, 0.0526, 0.8886], ["F", "8d", 0.2434, 0.0541, 0.6233]], "relaxed_in": "r²SCAN+U (U = 1.4 eV on Ti)", "starting_structure": "a calculated one from the Materials Project"}, "values": {"is_altermagnet": false, "largest_spin_moment_within_a_sphere_μB": 0.7, "best_other_order_less_best_altermagnet_meV_per_magnetic_atom": 0.0}, "ground_state": {"method": "r²SCAN+U", "program": "dft", "energy_above_hull_meV_per_atom": 0, "magnetic_order": "antiferromagnetic"}, "notes_on_the_results": {"notes": ["In the calculated order, spins are opposed in all of the Ti–Ti pairs at 3.85 Å and in all at 3.89 Å. The real crystal's pattern can be another.", "It isn't an altermagnet, since an inversion takes one spin's atoms to the other's, which makes the two spins' bands the same at every k-point. Of the orders that were searched, the best altermagnet lies within 0.5 meV per Ti of it, which is too close to rank. That compares the best order of each sort on the structure and k-points of the search's rougher runs, and so leaves out what each gains by relaxing. The two oppose about the same shares of the near pairs of spins, so a list of orders by those shares may show them as one.", "The remaining notes are on the crystal's structure and ground state.", "In rougher runs, whose k-points may differ, another magnetic order lies only 1.8 meV per Ti above the one that is given, and has a gap in r²SCAN+U that is about 0.3 eV narrower."]}}